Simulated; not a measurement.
{"formula": "SmAg2Si2", "space_group": "I4/mmm", "property": "surface energy and work function", "of": {"face": "(1 1 2)", "termination": "Si, with SmAg2 at 0.56 Å beneath it as cut"}, "method": {"name": "r²SCAN on a slab", "program": "our DFT code", "known_error": "In our r²SCAN tests, work functions were 0.2 eV too low on average and up to 0.7 (37 faces of 16 crystals), and five elements' mean surface energies within 21% of measurement; compounds' are untested."}, "notes": ["The surface stress is rough: in our test on one face of a metal, it went from 0.8 to 1.9 N/m with the mesh and the thickness.", "The cut breaks 11.1 Ag–Si (2.59 Å), 11.1 Sm–Ag (3.39 Å), 11.1 Sm–Si (3.18 Å) and 5.5 Ag–Ag (2.96 Å) bonds per nm², for the two new faces together.", "The slab is bare and stoichiometric. A learned potential (PET-OMat) chose its cut and starting positions, from which r²SCAN relaxed it. A reconstruction may have been missed, and no other thickness was tried.", "The remaining notes are on the crystal's structure and ground state.", "Sm is calculated as trivalent, with its 4f electrons held in the core, so their moment and levels are left out. Its PAW file is pslibrary's, regenerated with an added f projector that was set by agreement with VASP."], "values": {"surface_energy_J_per_m2": 1.18, "work_function_eV": 4.3, "tensile_surface_stress_averaged_over_directions_N_per_m": 1.2, "outer_atoms_move_out_from_slab_middle_A": {"Si": 0.05}}, "structure": {"cell": {"a": 4.188, "c": 10.688}, "sites": [["Sm", "2a", 0, 0, 0], ["Ag", "4d", 0, 0.5, 0.25], ["Si", "4e", 0, 0, 0.3923]], "relaxed_in": "r²SCAN", "starting_structure": "a measured one from the Crystallography Open Database", "slab": {"atoms": 30, "thickness_A": 15.5, "surface_cell": {"a": 5.92, "b": 6.11, "gamma": 90.0}}}, "ground_state": {"method": "r²SCAN", "program": "our DFT code", "energy_above_hull_meV_per_atom": 0, "magnetic_order_without_4f_moments": "none"}, "run_times": {"this_property": ["The learned potential PET-OMat, first guess at the structure, which DFT may not use (5 atoms): 11 s on 4 vCPUs (AMD EPYC).", "The learned potential PET-OMat, screening and relaxations of candidate slabs, 3 runs (at most 112 atoms): from 31 s (1 face) to 2.1 min (12 faces) on 16 vCPUs (AMD EPYC), summing to 3.1 min.", "Our DFT code, r²SCAN relaxation in a fixed cell, 5 runs (cell with vacuum): from 17 s (15 atoms, 81 k-points, 4 steps) to 86 s (40 atoms, 30 k-points, 5 steps) on 16 vCPUs (AMD EPYC), summing to 3.9 min.", "Our DFT code, r²SCAN single point, 6 runs: from 19 s (10 atoms, 1,300 k-points) to 89 s (40 atoms, 63 k-points, cell with vacuum) on 16 vCPUs (AMD EPYC), summing to 4.5 min.", "Our DFT code, r²SCAN single point, 4 runs: from 15 s (5 atoms, 13×13×13 k-mesh) to 59 s (5 atoms, 2,340 k-points) on 4 vCPUs (AMD EPYC), summing to 2.8 min.", "Together these used 3.3 vCPU-hours.", "These runs were for 5 cuts of its faces together."]}}